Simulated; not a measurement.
{"formula": "Sr2Pt4InAl3", "space_group": "P-4m2", "property": "orbital make-up of the electronic states", "method": {"name": "r²SCAN, with Löwdin's projections of the states", "program": "our DFT code", "known_error": "In our tests on 61 crystals, our DFT code and VASP agreed within 0.05 eV on a centre and 1 point on a share nine times in ten, but another choice of orbitals often changes a share by 10 to 60% of itself, and typically moves a centre by 0.1 eV, or by 0.3 for an early metal's d and 0.7 for a metal's p."}, "notes": ["Our DFT code projects the states on free atoms' orbitals, made orthogonal by Löwdin's method, and our own script averages over energy, so counts and shares are approximate.", "A shell's centre is the mean energy of the middle 80% of its filled states, over all its element's atoms, and its marks are the means around their 10% and 90% points. Its count includes its share of the bonds, so a formally empty shell has one too.", "Energies are from the Fermi level, and states are counted down to −12 eV, or −17 for In 5s, In 5p and Al 3p. A shell may have gaps between its marks, so its centre is a mean and needn't be a level. Weight in a distant band can pull a mark far out, and the centre too.", "Densities of states are of both spins, and are converged to about 5%, except beside narrow peaks and in dips. Those at the Fermi level are averaged over about 0.1 eV, so beside a steep edge they take in its tail.", "The rest of the states lies in shells that aren't named, such as most elements' outer s, or in no orbital, as between the atoms. Most metals' empty p shells aren't projected on, so their neighbours' counts and shares take in part of that weight.", "The empty d shell of Sr is projected on for the shares, and not for the counts.", "The d shell of Sr is wide enough to take in part of the neighbours' states, so its weight at the Fermi level can be too high.", "These states are calculated without spin–orbit coupling, which would split In 5p and Pt 5d."], "structure": {"cell": {"a": 4.482, "c": 10.235}, "sites": [["Sr", "2g", 0, 0.5, 0.2391], ["Pt", "1a", 0, 0, 0], ["Pt", "1b", 0.5, 0.5, 0], ["Pt", "2g", 0, 0.5, 0.6415], ["In", "1c", 0.5, 0.5, 0.5], ["Al", "1d", 0, 0, 0.5], ["Al", "2g", 0, 0.5, 0.8859]], "relaxed_in": "r²SCAN", "starting_structure": "a calculated one from the Alexandria database"}, "values": {"filled_shells": {"Pt 5d": {"electrons_per_atom": 9.2, "centre_eV": -3.57, "lower_mark_eV": -5.0, "upper_mark_eV": -2.3}, "In 5s": {"electrons_per_atom": 1.2, "centre_eV": -5.99, "lower_mark_eV": -8.5, "upper_mark_eV": -1.4}, "In 5p": {"electrons_per_atom": 2.2, "centre_eV": -3.4, "lower_mark_eV": -6.8, "upper_mark_eV": -0.4}, "Al 3p": {"electrons_per_atom": 2.2, "centre_eV": -3.3, "lower_mark_eV": -6.4, "upper_mark_eV": -0.5}}, "states_at_the_fermi_level_per_eV_per_atom": 0.45, "mean_states_per_eV_per_atom_in_ranges_from_the_fermi_level": {"−1.5 to 0 eV": 0.36, "−0.3 to 0 eV": 0.45, "0 to 0.3 eV": 0.44, "0 to 1.5 eV": 0.43}, "shares_at_the_fermi_level_percent": {"Al 3p": 28, "Pt 5d": 24, "Sr 4d": 17, "In 5p": 13, "In 5s": 1, "the rest": 17}, "states_at_the_fermi_level_per_eV_per_atom_of_its_element": {"Sr 4d": 0.37, "Pt 5d": 0.27, "In 5s": 0.06, "In 5p": 0.57, "Al 3p": 0.42}}, "ground_state": {"method": "r²SCAN", "program": "our DFT code", "energy_above_hull_meV_per_atom": 33, "magnetic_order": "none"}, "notes_on_the_results": {"notes": ["Within 1.5 eV of the Fermi level the density of states, per eV and atom and averaged over about 0.1 eV, is highest (0.51) at +0.50 eV. Within 1.5 eV of the Fermi level it is lowest (0.25) at −1.20 eV."]}, "run_times": {"this_property": ["Our DFT code, r²SCAN single point with density of states, 2 runs (10 atoms, 256 k-points, 1,575-point k-mesh for the density of states): 31 to 35 s each on 16 vCPUs (AMD EPYC).", "Of these, the runs added for the analysis of the shells (methods run: r²SCAN) used 9.3 vCPU-minutes.", "Of these, the runs added for the analysis of the Fermi level (methods run: r²SCAN) used 8.3 vCPU-minutes.", "A calculation may also rest on runs that weren't added for it."]}}